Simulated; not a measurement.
{"formula": "MgNbRh2", "space_group": "Fm-3m", "property": "Bader charges", "method": {"name": "r²SCAN, with Bader's analysis of the density", "program": "our DFT code", "known_error": "In our tests on over 100 crystals, our DFT code's and VASP's mean charges of an element differed by 0.01 e in the median, and by about 0.3 e at most, in perchlorates, where our DFT code's match a calculation with all the electrons."}, "notes": ["A Bader charge is not an oxidation state: in a salt it's usually smaller, and in an alloy it also counts how the atoms share the space.", "Our own script averages the atoms' charges, and gives any maximum of the density on a bond between two like atoms of a non-metal or metalloid to those atoms.", "Electrons between the atoms, as in an electride, count as an atom's unless the density has a maximum there."], "caution": "The crystal's structure or ground state is in some doubt; see the notes after the results.", "structure": {"cell": {"a": 6.258}, "sites": [["Mg", "4a", 0, 0, 0], ["Nb", "4b", 0.5, 0.5, 0.5], ["Rh", "8c", 0.25, 0.25, 0.25]], "relaxed_in": "r²SCAN", "starting_structure": "a calculated one from the Open Quantum Materials Database"}, "values": {"mean_charges_e": {"Mg": 1.59, "Nb": 1.27, "Rh": -1.43}, "mean_basin_volumes_Å3": {"Mg": 5.0, "Nb": 13.7, "Rh": 21.3}}, "ground_state": {"method": "r²SCAN", "program": "our DFT code", "energy_above_hull_meV_per_atom": 28, "magnetic_order": "none"}, "notes_on_the_results": {"notes": ["The remaining notes are on the crystal's structure and ground state.", "Another structure of this formula, one from OQMD in space group I4/mmm, lies 14 meV per atom below the crystal."]}, "run_times": {"this_property": ["Our DFT code, r²SCAN single point with Bader charges (4 atoms, 15×15×15 k-mesh): 9 s on 4 vCPUs (AMD EPYC)."]}}